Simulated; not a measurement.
{"formula": "Au2Ga2Sn", "space_group": "P6_3/mmc", "property": "surface energy and work function", "of": {"face": "(1 0 -1 1)", "terminations": ["GaSn, with Au at 0.75 Å beneath it as cut", "Au, with Ga at 0.72 Å beneath it as cut"]}, "method": {"name": "r²SCAN on a slab", "program": "dft", "known_error": "In our r²SCAN tests, work functions were 0.2 eV too low on average and up to 0.7 (37 faces of 16 crystals), and five elements' mean surface energies within 21% of measurement; compounds' are untested."}, "notes": ["The surface stress is rough: in our test on one face of a metal, it went from 0.8 to 1.9 N/m with the mesh and the thickness.", "The cut isn't flat, but goes round some atoms.", "The slab's two sides differ, so its energy and stress are their means, and any pair of numbers is in the order of the terminations.", "The slab is bare and stoichiometric. A learned potential (PET-OMat) chose its cut and starting positions, from which r²SCAN relaxed it, with its middle held. A reconstruction may have been missed, and no other thickness was tried.", "The values leave out spin–orbit coupling."], "structure": {"cell": {"a": 4.28, "c": 12.853}, "sites": [["Au", "4f", "1/3", "2/3", 0.1368], ["Ga", "4f", "1/3", "2/3", 0.5652], ["Sn", "2b", 0, 0, 0.25]], "relaxed_in": "r²SCAN", "starting_structure": "a calculated one, made by putting other elements into a structure from the Materials Project or the Crystallography Open Database and relaxing it with the learned potential PET-OMat", "slab": {"atoms": 30, "thickness_A": 10.7, "surface_cell": {"a": 4.28, "b": 13.55, "gamma": 80.9}}}, "values": {"mean_surface_energy_J_per_m2": 0.78, "work_function_eV": [4.34, 4.39], "mean_tensile_surface_stress_averaged_over_directions_N_per_m": 0.2, "outer_atoms_move_out_from_slab_middle_A": [{"Sn": -0.05, "Ga": -0.25}, {"Au": -0.39}]}, "ground_state": {"method": "r²SCAN", "program": "dft", "energy_above_hull_meV_per_atom": 0, "magnetic_order": "none"}, "notes_on_the_results": {"notes": ["The cut breaks 12.2 Ga–Sn (3.43 Å), 8.7 Au–Sn (2.87 Å), 7.0 Au–Ga (2.64 Å), 3.5 Ga–Ga (2.99 Å) and 1.7 Au–Au (2.91 Å) bonds per nm², for the two new faces together.", "Another cut of this face gives 0.84 J/m²."]}, "run_times": {"this_property": ["The learned potential PET-OMat, first guess at the structure, which DFT may not use (10 atoms): 8 s on 4 vCPUs (Intel Xeon).", "The learned potential PET-OMat, screening and relaxations of candidate slabs, 3 runs (at most 112 atoms): from 31 s (1 face) to 4.3 min (15 faces) on 16 vCPUs, summing to 5.9 min.", "r²SCAN relaxation in a fixed cell, 2 runs (cell with vacuum): 24 s (10 atoms, 81 k-points, 5 steps) and 5.9 min (30 atoms, 27 k-points, 6 steps) on 4 vCPUs.", "r²SCAN relaxation in a fixed cell, 2 runs (30 atoms, 27 k-points, cell with vacuum): 2.2 min (7 steps) and 2.9 min (5 steps) on 16 vCPUs (Intel Xeon).", "r²SCAN single point, 4 runs (10 atoms): from 16 s (169 k-points, cell with vacuum) to 1.9 min (988 k-points) on 4 vCPUs (AMD EPYC), summing to 3.8 min.", "r²SCAN single point, 3 runs (30 atoms, cell with vacuum): from 28 s (65 k-points) to 3.5 min (52 k-points) on 16 vCPUs, summing to 5.3 min.", "Together these used 5.0 vCPU-hours.", "These runs were for 4 cuts of its faces together."]}}